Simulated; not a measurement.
{"property": "core-level binding energies and their shifts (XPS)", "surface": "bare anatase TiO₂(101)", "species": "W(CO)6 (hexacarbonyltungsten), adsorbed whole. 2 of its O are each bonded to 1 Ti of the surface.", "structure_from": "r²SCAN+rVV10 in our DFT code relaxed it, after a search with a learned potential. It's the lowest structure found in which the adsorbate stays whole, and its reactions, which may lead lower, weren't searched for. In that functional it lies at -0.89 eV from the clean slab and the free adsorbate.", "series": ["Core levels after adsorption of the metal carbonyls on bare anatase TiO₂(101), changing the metal", "Core levels after adsorption of compounds of W on bare anatase TiO₂(101), changing the ligands", "Core levels after adsorption of W(CO)6 on bare oxides, changing the oxide"], "slab": "The slab was cut from the bulk crystal, with 4 corrugated layers, of which the lowest is held. Its back is bare and relaxed. Here its cell has 102 O, 48 Ti, W and 6 C in all, on 1.16 nm², which makes 0.86 of the added species per nm².", "definition": "A binding energy is the energy that takes one electron out of that atom's core shell, with the other electrons relaxed and the nuclei held, as in the main line of an X-ray photoelectron spectrum (XPS). It counts from the clean face's vacuum level, with the substrate's own lines held where they are on the clean face, as spectra are aligned in practice. A measured spectrum counts from the sample's Fermi level, and so lies several eV lower, so it's the distances between the lines here, the substrate's included, that compare with one. A shift is this line less the other, so that a positive one is a higher binding energy. Its initial-state part is the change in the depth of the shell's Kohn–Sham level without a hole, and its final-state part is the rest, which is negative where the hole is better screened. Satellites, multiplets and vibrations are left out.", "method": "Plane-wave PAW DFT in VASP 6.6.1, in r²SCAN, HSE06 and PBEsol, all on that one structure, with a cutoff of 450 eV, real-space projectors, Gaussian smearing of 0.05 eV, the Γ point, and the Coulomb kernel cut off across the vacuum. The PAW files are O, Ti_sv, W_sv_GW and C. Each energy is the difference of two self-consistent total energies, with and without the hole (ΔSCF). The hole is spherical and has no spin, and the rest of the core is frozen. The runs have no spin. The electron leaves the slab. Our own classical correction turns the thin slab, with a hole in every cell, into a thick solid with one hole. It treats the hole as a charge in a layered dielectric (after Komsa and Pasquarello, Phys. Rev. Lett. 110, 095505, 2013), whose permittivity is the slab's own answer to a field in r²SCAN. With a hole the bands' fillings are held, with few or no empty bands, so VASP's warnings of too few bands and of their order are expected. The energy is minimised until a step gains under 3 meV, or for at most 16 steps (twice, if those still gain over 30), in PBEsol from the ground state's orbitals, and then in each other functional from the last one's. That aims at the state which grows out of the ground state, though where the hole pulls an empty level down, electrons can drift into it. Charges are Bader's, from critic2, and count the hole's own. They're only a rough guide to a shift, since a hole makes its atom's basin swell, and the border between two atoms of one element moves easily. So a species' gain of Bader electrons overstates what the hole draws from the slab, most of all where its atom is bonded to the surface. A bond here is a distance within about 0.4 Å of the sum of two covalent radii.", "scale": "The calculation gives only differences, so each functional is made to match one measured line of each element, which no shift depends on: W 4f7/2 at 31.4 eV from the Fermi level in tungsten (as given by the X-Ray Data Booklet), with HSE06 made to match r²SCAN on a smaller cell of it; O 1s at 539.9 eV in H2O gas (as given by Ozaki et al., 2016); C 1s at 290.84 eV in CH4 gas (as given by Wang and Chong, 2025); Ti 2p3/2 at 453.8 eV from the Fermi level in titanium (as given by the X-Ray Data Booklet), with HSE06 made to match r²SCAN on TiCl4 gas instead. ", "known_errors": "Our lab check was on OH, water and small molecules on oxides, half of them on TiO₂. r²SCAN missed 14 measured shifts between two lines of one element in one sample by 0.30 eV on average, or 11% of their mean size (HSE06 by 0.31 eV and PBEsol by 0.29 eV), and by 1.1 at most, and had the right sign in 14 of the 14 of 0.2 eV or more. It missed 4 distances between lines of unlike elements by 0.34 eV on average, or 0.16% (HSE06 by 0.26 eV and PBEsol by 0.53 eV), and by 0.5 at most. That met our own marks. It had no case like this one, with such a species on this sort of substrate, so these values' errors may be larger. A transition metal's own line in a compound is less sure: r²SCAN missed 6 measured shifts of Ti, Cr, Fe and Co between gases by 0.45 eV on average, or 18% (HSE06 by 0.30 eV). The scale of W and Ti is set in a metallic crystal, and carries over to other materials less well. On such scales r²SCAN's binding energies of gases were off from measurements by -0.1 to +0.1 eV for Sn, -1.2 to -0.3 eV for Ti, -1.1 to -0.3 eV for Cr, +0.3 to +0.4 eV for Fe and +0.2 to +0.9 eV for Co (at most 0.3%), and no other element was tested. A distance between such a line and another element's has that error too, and shifts between like compounds should be surer. On the molecules by which we chose the PAW files, r²SCAN's shifts differed on average from those of all-electron PySCF, whose whole core relaxes, by 0.07 eV for W (1%; 4 molecules; 0.03 eV in the final-state part alone), 0.03 eV for O (2%; 8 molecules; 0.05 eV in the final-state part alone), 0.05 eV for C (1%; 10 molecules; 0.03 eV in the final-state part alone) and 0.09 eV for Ti (3%; 3 molecules; 0.10 eV in the final-state part alone). In tests on a few insulators and semiconductors, a line moved by 0.03 eV on average and 0.16 at most with the holes twice as far apart, at the same coverage (21 holes, in PBEsol); by 0.03 eV on average and 0.10 at most with a thicker slab (9 holes, in PBEsol); by 0.01 eV on average and 0.08 at most with a finer k-mesh (15 holes, in PBEsol); by 0.03 eV on average and 0.13 at most with a cutoff of 600 eV and exact projectors (9 holes, in r²SCAN). Between our thin slabs of one compound, the distance of the substrate's own lines from each other varies by up to about 0.4 eV (0.7 in SrTiO₃). No shift of a surface species from a free molecule was checked against measurements, and such a one also has the error of the face's vacuum level. The lines are for this coverage, and include the field of the species in the other cells. In three PBEsol tests outside metals, a quarter of the coverage moved a line by 0.14 to 0.37 eV, or 14 to 27% of the species' change to the vacuum level. A line also depends on its structure: bonds 0.02 Å shorter moved one molecule's Hf 4f by 0.22 eV.", "substrate": {"about": "Its own lines are of a hole on one atom near the clean slab's middle, which is only 6 Å under its outermost atoms, moved by their initial-state shifts to the mean of that element's atoms there.", "binding_energy_eV": {"Ti 2p3/2": {"r²SCAN": 463.4, "HSE06": 463.7, "PBEsol": 462.98}, "O 1s": {"r²SCAN": 535.58, "HSE06": 535.64, "PBEsol": 535.67}}, "electronic_permittivity_in_the_slab's_middle_in_r²SCAN": 5.3, "change_of_the_vacuum_level_from_the_clean_face's_in_r²SCAN_eV": -0.61}, "lines": [{"line": "W 4f7/2", "atom": "W1", "which_is": "W in W(CO)6, bonded to 6 C", "atoms_like_it_with_itself": 1, "bond_lengths_ang": {"C": [2.02, 2.02, 2.05, 2.06, 2.06, 2.06]}, "height_over_the_clean_face's_outermost_heavy_atom_ang": 3.5, "binding_energy_eV": {"r²SCAN": 37.86, "HSE06": 37.63, "PBEsol": 37.73}, "in_r²SCAN": {"bader_charge_without_and_with_the_hole_e": [1.57, 1.32], "species'_gain_of_bader_electrons_with_the_hole": 0.07, "correction_for_the_hole's_images_already_included_eV": 3.9}}, {"line": "O 1s", "atom": "O2", "which_is": "O in W(CO)6, bonded to C, and to Ti of the surface", "atoms_like_it_with_itself": 2, "bond_lengths_ang": {"C": [1.15], "surface Ti": [2.57]}, "height_over_the_clean_face's_outermost_heavy_atom_ang": 1.6, "binding_energy_eV": {"r²SCAN": 539.42, "HSE06": 539.44, "PBEsol": 539.34}, "shifts": [{"from": "the substrate's own line", "eV": {"r²SCAN": 3.84, "HSE06": 3.8, "PBEsol": 3.67}, "initial-state_part_in_r²SCAN_eV": 2.71, "final-state_part_in_r²SCAN_eV": 1.13}], "in_r²SCAN": {"bader_charge_without_and_with_the_hole_e": [-1.17, -0.72], "species'_gain_of_bader_electrons_with_the_hole": 0.07, "correction_for_the_hole's_images_already_included_eV": 3.84}}, {"line": "C 1s", "atom": "C3", "which_is": "C in W(CO)6, bonded to O and W", "atoms_like_it_with_itself": 6, "bond_lengths_ang": {"O": [1.14], "W": [2.06]}, "height_over_the_clean_face's_outermost_heavy_atom_ang": 4.5, "binding_energy_eV": {"r²SCAN": 293.22, "HSE06": 293.63, "PBEsol": 293.12}, "in_r²SCAN": {"bader_charge_without_and_with_the_hole_e": [0.89, 0.35], "species'_gain_of_bader_electrons_with_the_hole": 0.08, "range_of_the_like_atoms'_initial-state_shifts_from_this_one_eV": [-0.05, 0.1], "correction_for_the_hole's_images_already_included_eV": 3.93}}, {"line": "O 1s", "atom": "O4", "which_is": "O in W(CO)6, bonded to C", "atoms_like_it_with_itself": 4, "bond_lengths_ang": {"C": [1.14]}, "height_over_the_clean_face's_outermost_heavy_atom_ang": 1.6, "binding_energy_eV": {"r²SCAN": 539.46, "HSE06": 539.5, "PBEsol": 539.37}, "shifts": [{"from": "the substrate's own line", "eV": {"r²SCAN": 3.88, "HSE06": 3.85, "PBEsol": 3.7}, "initial-state_part_in_r²SCAN_eV": 2.69, "final-state_part_in_r²SCAN_eV": 1.19}], "in_r²SCAN": {"bader_charge_without_and_with_the_hole_e": [-1.15, -0.7], "species'_gain_of_bader_electrons_with_the_hole": 0.08, "range_of_the_like_atoms'_initial-state_shifts_from_this_one_eV": [-0.06, 0.03], "correction_for_the_hole's_images_already_included_eV": 3.83}}, {"line": "Ti 2p3/2", "atom": "Ti5", "which_is": "surface Ti bonded to 5 O, and to O of the species", "atoms_like_it_with_itself": 2, "bond_lengths_ang": {"O": [1.78, 1.84, 1.96, 1.97, 2.03], "species O": [2.57]}, "height_over_the_clean_face's_outermost_heavy_atom_ang": -0.9, "doubt": "Its energy was slow to settle, probably as electrons drifted into a level that the hole pulls down. So every functional's value may include some or all of that transfer, and a measured line may be split, or lie higher. ", "binding_energy_eV": {"r²SCAN": 463.27, "HSE06": 463.53, "PBEsol": 462.88}, "shifts": [{"from": "the substrate's own line", "eV": {"r²SCAN": -0.13, "HSE06": -0.17, "PBEsol": -0.1}, "initial-state_part_in_r²SCAN_eV": -0.32, "final-state_part_in_r²SCAN_eV": 0.19}], "in_r²SCAN": {"bader_charge_without_and_with_the_hole_e": [2.27, 2.06], "correction_for_the_hole's_images_already_included_eV": 3.42}}], "agreement_of_the_functionals": {"shifts_whose_sign_they_agree_on": 3, "shifts_whose_sign_they_disagree_on": 0, "their_mean_span": "0.14 eV, or 5% of the shifts' mean size"}, "clean_face's_top_atoms'_binding_energies_in_r²SCAN_eV": ["O bonded to 2 Ti, 0.0 Å deep: 535.58", "Ti bonded to 5 O, 0.9 Å deep: 463.26", "O bonded to 3 Ti, 0.6 Å deep: 535.92", "Ti bonded to 6 O, 1.4 Å deep: 463.46", "O bonded to 3 Ti, 1.4 Å deep: 535.66", "O bonded to 3 Ti, 2.4 Å deep: 536.18"], "structure": {"about": "In Å, with z along the outward normal. The atoms with lines are numbered, and the rest of the species and the slab's nearest atoms follow.", "cell_ang": [[11.325, 0.0, 0.0], [0.0, 10.247, 0.0], [0.0, 0.0, 29.0]], "atoms": ["W1 0.00 0.00 0.00", "O2 2.00 -1.61 -1.86", "C3 -1.50 0.93 1.06", "O4 0.00 2.61 -1.86", "Ti5 -1.90 -0.86 -4.31", "C 0.00 1.64 -1.25", "C -1.34 -1.00 -1.15", "O -2.00 -1.61 -1.86", "O -2.36 1.43 1.62", "C 1.34 -1.00 -1.15", "C 1.50 0.93 1.06", "O 2.36 1.43 1.62", "C 0.00 -1.52 1.37", "O 0.00 -2.36 2.14", "O -1.89 0.08 -5.83", "O -1.88 0.77 -3.47", "O -3.79 -1.36 -4.15", "O 0.00 -1.35 -4.12", "O -1.89 -2.81 -4.88", "Ti 1.90 -0.86 -4.31", "Ti -1.89 1.92 -4.89", "O 1.88 0.77 -3.47", "O 3.79 -1.36 -4.15", "Ti 0.00 -5.98 -4.30", "O 0.00 2.32 -4.90", "Ti 0.00 -3.20 -4.86", "Ti -3.77 -3.21 -4.88", "O -1.89 -6.49 -4.11", "O 1.89 -6.49 -4.11", "O 1.89 -2.81 -4.87"]}, "run_times": ["the ground state of a slab in VASP, in PBEsol and then r²SCAN and then HSE06, with its answer to a field (157 atoms): 7,014 s on 16 vCPUs (AMD EPYC).", "a core hole of a slab in VASP, in PBEsol and then r²SCAN and then HSE06, 5 runs (157 atoms): 2,929 to 4,436 s each on 16 vCPUs (AMD EPYC, Intel Xeon)."]}